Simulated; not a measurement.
{"formula": "HgBeTe2", "space_group": "Pna2_1", "property": "orbital make-up of the electronic states", "method": {"name": "r²SCAN+rVV10, with Löwdin's projections of the states", "program": "our DFT code", "known_error": "In our tests on 61 crystals, our DFT code and VASP agreed within 0.05 eV on a centre and 1 point on a share nine times in ten, but another choice of orbitals often changes a share by 10 to 60% of itself, and typically moves a centre by 0.1 eV, or by 0.3 for an early metal's d and 0.7 for a metal's p."}, "notes": ["Our DFT code projects the states on free atoms' orbitals, made orthogonal by Löwdin's method, and our own script averages over energy, so counts and shares are approximate.", "A shell's centre is the mean energy of the middle 80% of its filled states, over all its element's atoms, and its marks are the means around their 10% and 90% points. Its count includes its share of the bonds, so a formally empty shell has one too.", "Energies are from the valence-band top, and states are counted down to −17 eV. A shell may have gaps between its marks, so its centre is a mean and needn't be a level. Weight in a distant band can pull a mark far out, and the centre too.", "The shares of the highest filled and the lowest empty state are means over any states that are degenerate with them. Those within 0.3 eV can differ, since a flatter band nearby can outweigh that state.", "These states are calculated without spin–orbit coupling, which would split Hg 5d and Te 5p.", "The remaining notes are on the crystal's structure and ground state.", "The gap in r²SCAN+rVV10 is typically 20 to 30% too narrow, by our tests.", "With spin–orbit coupling a gap in r²SCAN+rVV10 is usually too narrow, so it needn't be nearer the real one than the gap without."], "caution": "Some of these results are doubtful; see the notes after them.", "values": {"filled_shells": {"Hg 5d": {"electrons_per_atom": 10.0, "centre_eV": -6.97, "lower_mark_eV": -7.2, "upper_mark_eV": -6.2}, "Te 5s": {"electrons_per_atom": 1.6, "centre_eV": -11.36, "lower_mark_eV": -12.0, "upper_mark_eV": -7.8}, "Te 5p": {"electrons_per_atom": 4.5, "centre_eV": -2.62, "lower_mark_eV": -5.7, "upper_mark_eV": -0.8}}, "shares_within_0.3_eV_of_the_valence_band_top_percent": {"Te 5p": 89, "Hg 5d": 4, "the rest": 6}, "shares_within_0.3_eV_of_the_conduction_band_bottom_percent": {"Te 5p": 29, "Te 5s": 9, "the rest": 62}, "shares_of_the_highest_filled_state_percent": {"Te 5p": 91, "Hg 5d": 4, "the rest": 5}, "shares_of_the_lowest_empty_state_percent": {"Te 5p": 21, "Te 5s": 14, "the rest": 65}}, "structure": {"cell": {"a": 7.326, "b": 8.576, "c": 7.052}, "sites": [["Hg", "4a", 0.0863, 0.1244, 0], ["Be", "4a", 0.0735, 0.6259, 0.0058], ["Te", "4a", 0.0599, 0.6013, 0.6588], ["Te", "4a", 0.1067, 0.1481, 0.6034]], "relaxed_in": "r²SCAN+rVV10", "starting_structure": "a calculated one from the Alexandria database"}, "ground_state": {"method": "r²SCAN+rVV10", "program": "our DFT code", "energy_above_hull_meV_per_atom": 14, "magnetic_order": "none"}, "notes_on_the_results": {"notes": ["The rest of the states lies in shells that aren't named, such as most elements' outer s, or in no orbital, as between the atoms. At the conduction-band bottom it is so large that the named shells are a poor description. Most metals' empty p shells aren't projected on, so their neighbours' counts and shares take in part of that weight."]}, "run_times": {"this_property": ["Our DFT code, r²SCAN+rVV10 single point with density of states (16 atoms, 48 k-points, 448-point k-mesh for the density of states): 81 s on 16 vCPUs (AMD EPYC)."]}}